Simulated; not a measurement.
{"formula": "NpTe3", "space_group": "Cmcm", "property": "a calculation that gave no result", "of": {"calculation": "small strains"}, "method": {"name": "small strains, for the crystal as relaxed in r²SCAN+rVV10", "program": "The DFT code for the ground state"}, "notes": ["The remaining notes are on the crystal's structure and ground state.", "A partly filled 5f shell has several states in r²SCAN, and a calculation can end in one that is up to 0.1 eV per atom above the lowest, with another gap and another ranking of the magnetic orders. In our tests, r²SCAN's volumes for metals with moments on uranium, plutonium or americium ran from 6% too small to 15% too large.", "The ground state's moments on neptunium are the spins alone, without the orbital moments that spin–orbit coupling brings. The real moments on neptunium, and their order, may be quite different, and in many such metals they vanish.", "DFT can miss strong correlation in the 5f bands of neptunium, so the real states at the Fermi level may be quite different.", "r²SCAN+rVV10 can give a metal moments that are too large, or that the real one lacks, and can choose the wrong order."], "caution": "The crystal's structure or ground state is in some doubt; see the notes after the results.", "structure": {"cell": {"a": 4.352, "b": 25.942, "c": 4.372}, "sites": [["Np", "4c", 0, 0.1695, 0.25], ["Te", "4c", 0, 0.2956, 0.25], ["Te", "4c", 0, 0.5718, 0.25], ["Te", "4c", 0, 0.9271, 0.25]], "relaxed_in": "r²SCAN+rVV10", "starting_structure": "a calculated one from the Materials Project"}, "ground_state": {"method": "r²SCAN+rVV10", "program": "dft", "energy_above_hull_meV_per_atom": 0, "magnetic_order": "antiferromagnetic", "kind_of_order_is_decided_in_this_method": false}, "notes_on_the_results": {"notes": ["A strained cell's electrons did not reach self-consistency.", "The remaining notes are on the crystal's structure and ground state.", "Spin–orbit coupling takes the ground state's density of states at the Fermi level from 0.28 to 0.36 per eV per atom.", "Its orders lie further apart than couplings of spins could put them, mostly by their fillings of the 5f orbitals, so the order is in doubt."]}, "run_times": {"this_calculation": ["r²SCAN+rVV10 relaxation in a fixed cell for the elastic constants, with its SCF unconverged, 18 runs (16 atoms, 256 k-points, spin-polarised): 5.5 to 24 min each on 16 vCPUs, summing to 4.1 h.", "r²SCAN+rVV10 relaxation in a fixed cell for the elastic constants, with its SCF unconverged, 4 runs (16 atoms, 256 k-points, spin-polarised): 1.7 to 3.4 min each on one H100 GPU, summing to 9.3 min.", "r²SCAN+rVV10 relaxation in a fixed cell for the elastic constants (16 atoms, 256 k-points, spin-polarised, 4 steps): 13 min on 16 vCPUs (AMD EPYC).", "r²SCAN+rVV10 relaxation in a fixed cell for the elastic constants, 2 runs (16 atoms, 256 k-points, spin-polarised, 4 steps): 5.0 to 5.4 min each on one H100 GPU.", "Together these used 69 vCPU-hours and 20 min of an H100."]}}